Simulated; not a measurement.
{"series": "dissociative adsorption, as the reaction changes (crystal: GaN; face: (10-10); cover of the other sites: none; at two bonded surface atoms (bare In and bare N))", "what_changes": "the reaction", "about": "These values are gathered from the members' own records, and the series may have further members that aren't given here. A pair of members is compared in the methods that have both. The methods disagree on it if two put it in opposite orders, each by more than any stated margin, and it's otherwise too close to tell if one is within that margin. Signs are counted likewise. A percentage is null where the mean size is within the margin. Agreement between methods doesn't show that they're right.", "quantities": [{"quantity": "the adsorption energy, in eV", "methods_and_checks": ["Plane-wave PAW DFT on slabs in the DFT code, with no zero-point terms. A learned potential proposed the structures, r²SCAN+rVV10 converged them, and any other method is a single point on those. This sort of step missed our check against measurements. Against 3 measured activation energies of hydrides' and HCl's sticking on Si(001) and Ge(001), with zero-point terms added and the lowest of our mechanisms for each, r²SCAN+rVV10 was off by 0.33 eV on average (98% of their mean size), and too low in each. On the same structures the error was 0.26 eV (77%) in HSE06-D3(BJ), 0.21 eV (62%) in rev-vdW-DF2, 0.19 eV (57%) in RPBE. An apparent activation energy of sticking is only a rough measure of the saddle's energy from the gas. RPBE has no dispersion term, so can put a state that dispersion binds, as it does a large adsorbed molecule, far too high. The methods' agreement is therefore also counted without it."], "members": [{"member": "Ga(CH₃)₃(g) → Ga(CH₃)₂* + CH₃*", "note": "In its lowest product a fragment is also bonded to a further atom of the surface, and other members may have missed such a form. Its reaction energy is for the product in which Ga(CH₃)₂ goes to the In atom and CH₃ to the N atom, and its other values are for a path on which Ga(CH₃)₂ goes to the N atom and CH₃ to the In atom.", "r²SCAN+rVV10": -1.95, "HSE06-D3(BJ)": -2.06, "rev-vdW-DF2": -1.56, "RPBE": -0.34, "ωB97M-V": -2.03}, {"member": "NH₃(g) → NH₂* + H*", "note": "In its lowest product a fragment is also bonded to a further atom of the surface, and other members may have missed such a form.", "r²SCAN+rVV10": -1.69, "HSE06-D3(BJ)": -1.69, "rev-vdW-DF2": -1.53, "RPBE": -1.11, "ωB97M-V": -1.7}], "agreement": {"margin": 0.03, "all methods but RPBE": {"on_each_member's_sign": {"agree": 2, "disagree": 0}, "on_each_pair's_order": {"agree": 0, "disagree": 0, "too_close_to_tell": 1}}, "all methods": {"on_each_member's_sign": {"agree": 2, "disagree": 0}, "on_each_pair's_order": {"agree": 0, "disagree": 1}}, "HSE06-D3(BJ) against r²SCAN+rVV10": {"on_each_member's_sign": {"agree": 2, "disagree": 0}, "on_each_pair's_order": {"agree": 1, "disagree": 0}, "mean_difference": -0.055, "mean_absolute_difference_as_percent_of_the_mean_size": 3.0, "mean_absolute_difference_in_changes_between_members_as_percent_of_their_mean_size": 42.3}, "rev-vdW-DF2 against r²SCAN+rVV10": {"on_each_member's_sign": {"agree": 2, "disagree": 0}, "on_each_pair's_order": {"agree": 0, "disagree": 0, "too_close_to_tell": 1}, "mean_difference": 0.275, "mean_absolute_difference_as_percent_of_the_mean_size": 15.1, "mean_absolute_difference_in_changes_between_members_as_percent_of_their_mean_size": 88.5}, "ωB97M-V against r²SCAN+rVV10": {"on_each_member's_sign": {"agree": 2, "disagree": 0}, "on_each_pair's_order": {"agree": 1, "disagree": 0}, "mean_difference": -0.045, "mean_absolute_difference_as_percent_of_the_mean_size": 2.5, "mean_absolute_difference_in_changes_between_members_as_percent_of_their_mean_size": 26.9}, "RPBE against r²SCAN+rVV10": {"on_each_member's_sign": {"agree": 2, "disagree": 0}, "on_each_pair's_order": {"agree": 0, "disagree": 1}, "mean_difference": 1.09, "mean_absolute_difference_as_percent_of_the_mean_size": 60.2, "mean_absolute_difference_in_changes_between_members_as_percent_of_their_mean_size": 396.2}}}, {"quantity": "the reaction energy, in eV", "methods_and_checks": ["Plane-wave PAW DFT on slabs in the DFT code, with no zero-point terms. A learned potential proposed the structures, r²SCAN+rVV10 converged them, and any other method is a single point on those. This sort of step missed our check against measurements. Against 3 measured activation energies of hydrides' and HCl's sticking on Si(001) and Ge(001), with zero-point terms added and the lowest of our mechanisms for each, r²SCAN+rVV10 was off by 0.33 eV on average (98% of their mean size), and too low in each. On the same structures the error was 0.26 eV (77%) in HSE06-D3(BJ), 0.21 eV (62%) in rev-vdW-DF2, 0.19 eV (57%) in RPBE. An apparent activation energy of sticking is only a rough measure of the saddle's energy from the gas. RPBE has no dispersion term, so can put a state that dispersion binds, as it does a large adsorbed molecule, far too high. The methods' agreement is therefore also counted without it."], "members": [{"member": "Ga(CH₃)₃(g) → Ga(CH₃)₂* + CH₃*", "note": "In its lowest product a fragment is also bonded to a further atom of the surface, and other members may have missed such a form. Its reaction energy is for the product in which Ga(CH₃)₂ goes to the In atom and CH₃ to the N atom, and its other values are for a path on which Ga(CH₃)₂ goes to the N atom and CH₃ to the In atom.", "r²SCAN+rVV10": -3.11, "HSE06-D3(BJ)": -3.33, "rev-vdW-DF2": -2.96, "RPBE": -1.81, "ωB97M-V": -3.2}, {"member": "NH₃(g) → NH₂* + H*", "note": "In its lowest product a fragment is also bonded to a further atom of the surface, and other members may have missed such a form.", "r²SCAN+rVV10": -2.61, "HSE06-D3(BJ)": -2.58, "rev-vdW-DF2": -2.38, "RPBE": -1.93, "ωB97M-V": -2.68}], "agreement": {"margin": 0.03, "all methods but RPBE": {"on_each_member's_sign": {"agree": 2, "disagree": 0}, "on_each_pair's_order": {"agree": 1, "disagree": 0}}, "all methods": {"on_each_member's_sign": {"agree": 2, "disagree": 0}, "on_each_pair's_order": {"agree": 0, "disagree": 1}}, "HSE06-D3(BJ) against r²SCAN+rVV10": {"on_each_member's_sign": {"agree": 2, "disagree": 0}, "on_each_pair's_order": {"agree": 1, "disagree": 0}, "mean_difference": -0.095, "mean_absolute_difference_as_percent_of_the_mean_size": 4.4, "mean_absolute_difference_in_changes_between_members_as_percent_of_their_mean_size": 50.0}, "rev-vdW-DF2 against r²SCAN+rVV10": {"on_each_member's_sign": {"agree": 2, "disagree": 0}, "on_each_pair's_order": {"agree": 1, "disagree": 0}, "mean_difference": 0.19, "mean_absolute_difference_as_percent_of_the_mean_size": 6.6, "mean_absolute_difference_in_changes_between_members_as_percent_of_their_mean_size": 16.0}, "ωB97M-V against r²SCAN+rVV10": {"on_each_member's_sign": {"agree": 2, "disagree": 0}, "on_each_pair's_order": {"agree": 1, "disagree": 0}, "mean_difference": -0.08, "mean_absolute_difference_as_percent_of_the_mean_size": 2.8, "mean_absolute_difference_in_changes_between_members_as_percent_of_their_mean_size": 4.0}, "RPBE against r²SCAN+rVV10": {"on_each_member's_sign": {"agree": 2, "disagree": 0}, "on_each_pair's_order": {"agree": 0, "disagree": 1}, "mean_difference": 0.99, "mean_absolute_difference_as_percent_of_the_mean_size": 34.6, "mean_absolute_difference_in_changes_between_members_as_percent_of_their_mean_size": 124.0}}}]}